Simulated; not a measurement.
{"formula": "TmNi2B2C", "space_group": "I4/mmm", "property": "sound speeds, the Debye temperature, and rough estimates of the thermal conductivity", "method": {"name": "Christoffel's equation for sound, starting from the crystal as relaxed in rVV10", "program": "VASP 6.6.1", "run_in": "rVV10", "by_quantity": ["Debye temperature, longitudinal speed of sound, transverse speed of sound: rVV10, from the elastic constants"], "in_general": "The elastic constants, from strained cells in the ground state's own method, give the speeds and the Debye temperature. Cahill's model gives the conductivity of a glass, and Slack's formula a rough one for the crystal, with no scattering calculated and the anharmonicity guessed from Poisson's ratio. In our test on 51 measured crystals, with r²SCAN's elastic constants, Slack's was typically off by a factor of 2.6, either way. The ground state's own program gives the stresses. Our own scripts fit the elastic constants to them, and apply the published formulas.", "caveats": ["Our PAW files hold the 4f electrons of Tm in the core, as those of a trivalent ion, so its 4f moments and levels are left out unless a method treats that shell by name."]}, "values": {"longitudinal_sound_speed_of_a_polycrystal_in_km/s": 5.88, "shear_sound_speed_of_a_polycrystal_in_km/s": 2.98, "Debye_mean_of_the_sound_speeds_in_km/s": 3.3, "highest_sound_speed_in_any_direction_in_km/s": 6.51, "lowest_sound_speed_in_any_direction_in_km/s": 2.6, "acoustic_impedance_of_a_polycrystal_in_MRayl": 47.9, "Debye_temperature_from_the_elastic_constants_in_K": 444, "least_lattice_thermal_conductivity_at_300_K_by_Cahill's_model_in_W/(m_K)": 1.14, "lattice_thermal_conductivity_at_300_K_by_Slack's_formula_in_W/(m_K)": null}, "structure": {"cell": {"a": 3.519, "c": 10.528}, "sites": [["Tm", "2a", 0, 0, 0], ["Ni", "4d", 0, 0.5, 0.25], ["B", "4e", 0, 0, 0.3589], ["C", "2b", 0, 0, 0.5]], "relaxed_in": "rVV10", "starting_structure": "a calculated one from the Materials Project"}, "notes_on_the_results": {"notes": ["Sound, from the elastic constants by VASP's rVV10: in a polycrystal 5.88 km/s lengthwise and 2.98 in shear, from a bulk modulus of 185 GPa, a shear modulus of 72.6 GPa and a density of 8.15 g/cm³. Its acoustic impedance is 47.9 MRayl.", "The three waves' speeds in km/s are 5.81, 4.03 and 2.60 along a; 5.88, 2.60 and 2.60 along c. Over all directions they range from 2.60 to 6.51.", "Debye temperature: 444 K, from a mean speed of 3.30 km/s, which is over the single crystal's directions and weights the slowest waves most.", "Cahill's model gives 1.14 W/(m K) at 300 K for the conductivity that its lattice would have as a glass, which is roughly the least that it could have.", "In rVV10 it is a metal, whose electrons carry and scatter heat, so Slack's estimate is left out."]}, "run_times": {"this_calculation": ["The learned potential PET-OMat, finite-difference Hessian to precondition DFT's relaxation, 4 runs (6 atoms): 10 to 11 s each on 4 vCPUs (AMD EPYC), summing to 42 s.", "VASP, rVV10 relaxation in a fixed cell for the elastic constants, 4 runs (6 atoms, 19×19×19 k-mesh, 3 steps): 21 to 49 min each on 16 vCPUs (AMD EPYC), summing to 2.3 h.", "Together these used 37 vCPU-hours."]}}